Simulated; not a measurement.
{"formula": "Sn(SeO3)2", "space_group": "P2_1/c", "property": "surface energy and band edges", "of": {"face": "(1 0 -2)", "termination": "half a plane of SnSe2, with O at 0.36 Å beneath it as cut"}, "method": {"name": "r²SCAN on a slab", "program": "dft"}, "notes": ["The cut leaves half of one plane on each side, and a face that ends in a whole plane can have very different values.", "The cut breaks 7.3 Sn–O (2.05 to 2.06 Å) bonds per nm², for the two new faces together.", "The slab is bare and stoichiometric. A learned potential (PET-OMat) chose its cut and starting positions, from which r²SCAN relaxed it, with its middle held.", "The values leave out spin–orbit coupling.", "The remaining notes are on the crystal's structure and ground state.", "The gap in r²SCAN is typically 20 to 30% too narrow, by our tests."], "caution": "Some of these results are doubtful; see the notes after them.", "values": {"surface_energy_J_per_m2": null, "ionisation_energy_eV": null, "electron_affinity_eV": null}, "structure": {"cell": {"a": 4.811, "b": 8.594, "c": 7.036, "beta": 111.43}, "sites": [["Sn", "2a", 0, 0, 0], ["Se", "4e", 0.3616, 0.1509, 0.6883], ["O", "4e", 0.0827, 0.0646, 0.7433], ["O", "4e", 0.2782, 0.1567, 0.1984], ["O", "4e", 0.3493, 0.6538, 0.5794]], "relaxed_in": "r²SCAN", "starting_structure": "a calculated one from the Materials Project", "slab": {"atoms": 108, "thickness_A": 19.6, "surface_cell": {"a": 8.59, "b": 9.62, "gamma": 90.0}}}, "ground_state": {"method": "r²SCAN", "program": "dft", "energy_above_hull_meV_per_atom": 0, "magnetic_order": "none"}, "notes_on_the_results": {"notes": ["More than 3.5 Å below the face, neighbouring atoms move 0.5 Å against each other as the slab relaxes, so it may no longer be a piece of this crystal. So its figures are unreliable, and none is given as a value."], "on_the_method": {"known_error": "None applies, since it gives no value."}}, "run_times": {"this_property": ["The learned potential PET-OMat, first guess at the structure, which DFT may not use (18 atoms): 9 s on 4 vCPUs (Intel Xeon).", "The learned potential PET-OMat, screening and relaxations of candidate slabs, 5 runs: from 1.8 min (at most 128 atoms, 1 face) to 18 min (at most 128 atoms, 13 faces) on 16 vCPUs (AMD EPYC), summing to 33 min.", "r²SCAN relaxation in a fixed cell, 8 runs (cell with vacuum): from 23 s (36 atoms, 8 k-points, 6 steps) to 3.2 min (108 atoms, 4 k-points, 11 steps) on 16 vCPUs (AMD EPYC), summing to 9.7 min.", "r²SCAN single point, 10 runs (cell with vacuum): from 15 s (36 atoms, 10 k-points) to 62 s (108 atoms, 9 k-points) on 16 vCPUs (AMD EPYC), summing to 5.0 min.", "r²SCAN single point, 4 runs: from 23 s (18 atoms, 60 k-points) to 71 s (36 atoms, 6 k-points, cell with vacuum) on 4 vCPUs (AMD EPYC), summing to 2.5 min.", "r²SCAN single point with band energies, 4 runs (cell with vacuum): from 41 s (54 atoms, 10 k-points, bands at 22 k-points) to 2.5 min (108 atoms, 9 k-points, bands at 14 k-points) on 16 vCPUs (AMD EPYC), summing to 6.5 min.", "r²SCAN single point with band energies, 2 runs (18 atoms, bands at 1 k-point): 22 s (24 k-points) and 26 s (45 k-points) on 4 vCPUs (AMD EPYC).", "HSE06 single point with band energies (18 atoms, 24 k-points, bands at 2 k-points): 33 s on 16 vCPUs (AMD EPYC).", "HSE06 single point, 2 runs (36 atoms, 6 k-points, cell with vacuum): 6.2 to 14 min each on 16 vCPUs (AMD EPYC).", "HSE06 single point (72 atoms, 4 k-points, cell with vacuum): 23 min on 32 vCPUs (AMD EPYC).", "Together these used 32 vCPU-hours.", "These runs were for 4 cuts of its faces together."]}}